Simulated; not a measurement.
{"formula": "LiNp2I8", "space_group": "P-1", "property": "effective masses", "method": {"name": "r²SCAN+rVV10 without spin–orbit coupling or phonons, as the bare bands' conductivity masses, averaged over each edge's carriers at 300 K", "program": "The DFT code and BoltzTraP2 26.3.1", "known_error": "Our tests don't cover masses that fail their checks, or that are from a gap under 0.1 eV."}, "notes": ["In reality an actinide's 5f bands are much changed by spin–orbit coupling and by correlation, which are left out, so the figures for any edge that is made of them are only a rough guide.", "The remaining notes are on the crystal's structure and ground state.", "A partly filled 5f shell has several states in r²SCAN, and a calculation can end in one that is up to 0.1 eV per atom above the lowest, with another gap and another ranking of the magnetic orders.", "The ground state's moments on neptunium are the spins alone, without the orbital moments that spin–orbit coupling brings. The real moments on neptunium, and their order, may be quite different, or they may vanish.", "r²SCAN puts the filled 5f levels of neptunium too high and the empty ones too low, so the real gap may be much wider than r²SCAN's, as it was by 1.5 to 2 eV in our tests of three dioxides.", "r²SCAN+rVV10 can choose the wrong magnetic order, or give one to a crystal that really has none."], "caution": "Some of these results are doubtful; see the notes after them.", "structure": {"cell": {"a": 7.854, "b": 7.944, "c": 8.453, "alpha": 86.71, "beta": 89.79, "gamma": 62.52}, "sites": [["Li", "1a", 0, 0, 0], ["Np", "2i", 0.2428, 0.0193, 0.635], ["I", "2i", -0.0015, 0.1977, 0.3247], ["I", "2i", 0.0515, 0.6716, 0.1842], ["I", "2i", 0.4343, 0.794, 0.9279], ["I", "2i", 0.4458, 0.2686, 0.5744]], "relaxed_in": "r²SCAN+rVV10", "starting_structure": "a calculated one from the Alexandria database"}, "values": {"electron_mass_mₑ": null, "hole_mass_mₑ": null}, "ground_state": {"method": "r²SCAN+rVV10", "program": "dft", "energy_above_hull_meV_per_atom": 58, "magnetic_order": "ferromagnetic", "kind_of_order_is_decided_in_this_method": false}, "notes_on_the_results": {"notes": ["Carrier masses, by BoltzTraP2 on the DFT code's bands in r²SCAN+rVV10 without spin–orbit coupling, whose gap is 0.07 eV. They are averaged over the carriers in all of a band edge's valleys at 300 K, with one relaxation time. Below, k is in the reciprocal axes of the conventional cell. The figures in these notes are only a guide, and aren't given as values.", "Electrons, whose edge lies at the zone-boundary point k = (0.5, 0, 0): 1.97 mₑ at 8° from a, 7.93 at 9° from the normal to the ac plane and 28.8 at 5° from the normal to the ab plane, with a harmonic mean of 4.50. Within the layers the mass runs from 2.00 mₑ at 4° from a to 28.0 at 4° from c, with a harmonic mean of 3.73. Their density-of-states mass, that of one band with both spins which would hold as many carriers as all their valleys do, is 3.09 mₑ. At the edge's own wavevector, the next band of its spin lies 1.09 eV higher. Among the states within 0.1 eV of the edge, that vertical distance falls to about 0.89 eV. The other spin's edge lies about 1.88 eV higher.", "Holes, whose edge lies at the zone-boundary point k = (0.5, 0.5, 0): 1.54 mₑ at 5° from a, 12.6 at 10° from the normal to the ab plane and 15.1 at 14° from the normal to the ac plane, with a harmonic mean of 3.78. Within the layers the mass runs from 1.55 mₑ along a to 12.7 along c, with a harmonic mean of 2.77. Their density-of-states mass, that of one band with both spins which would hold as many carriers as all their valleys do, is 3.52 mₑ. At the edge's own wavevector, the next band of its spin lies 0.55 eV lower. Among the states within 0.1 eV of the edge, that vertical distance falls to about 0.34 eV. The other spin's edge lies about 0.68 eV lower.", "With a gap under 0.1 eV the masses are unsure, since a slight error in the levels could close it, or change a light mass greatly.", "The remaining notes are on the crystal's structure and ground state.", "The crystal's relaxation moved far from the starting structure.", "The magnetic order is undecided, since the lowest states are too close to rank with confidence.", "The gap depends on the order: in r²SCAN+rVV10 and on the same k-points, another state, with opposed spins and no net moment, has a gap of 0.22 eV."]}, "run_times": {"this_property": ["r²SCAN+rVV10 single point with band energies, 6 runs (11 atoms, 120 k-points, spin-polarised): from 8.5 min (bands at 207 k-points) to 15 min (bands at 61 k-points) on 16 vCPUs (Intel Xeon), summing to 66 min.", "BoltzTraP2, band interpolation and Boltzmann transport (11 atoms, 3 bands, 524 irreducible k-points): 5 s on 4 vCPUs (AMD EPYC).", "Together these used 18 vCPU-hours."]}}